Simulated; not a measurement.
{"formula": "In2TeO6", "space_group": "P321", "property": "Seebeck coefficient against doping and temperature", "of": {"carriers": "electrons"}, "method": {"name": "Boltzmann equation at a constant relaxation time, on r²SCAN's bands with spin–orbit coupling", "program": "The DFT code and BoltzTraP2 26.3.1", "known_error": "In our only tests with gaps over 1 eV in r²SCAN, on three oxides and TiCoSb, whose gaps reach 2.2 eV, it fell short of all 14 measured coefficients, typically by a third."}, "notes": ["BoltzTraP2 interpolated the bands from 52 k-points that symmetry leaves distinct, and misses further points near the edges by about 4 meV.", "Each mass is that of one parabolic band with as many electrons and the same conductivity or Seebeck coefficient.", "The values without an axis are for grains of all orientations side by side.", "While one sign of carrier conducts, the coefficient depends on how the relaxation time changes with energy, and not on its length. The second set of values has scattering in proportion to the density of states, which in doped crystals missed measurements by more, nearly always falling short, and sometimes had the wrong sign.", "The highest power factor is sought among the dopings of 10¹⁷ to 10²¹ per cm³ that give the coefficient the carriers' own sign, and leave the Fermi level within 0.5 eV of the gap.", "Doping only moves the Fermi level in the static crystal's bands, which is crude at 10²¹ per cm³. Phonon drag and polarons are left out, and whether the crystal can be so doped or so heated isn't calculated.", "The remaining notes are on the crystal's structure and ground state.", "The gap of an oxide of Zn, Cd, In or tetravalent Sn in r²SCAN is often half the real one."], "caution": "Some of these results are doubtful; see the notes after them.", "structure": {"cell": {"a": 8.923, "c": 4.845}, "sites": [["In", "3e", 0.3698, 0, 0], ["In", "3f", 0.7065, 0, 0.5], ["Te", "1a", 0, 0, 0], ["Te", "2d", "1/3", "2/3", 0.4913], ["O", "6g", 0.0864, 0.2059, 0.2194], ["O", "6g", 0.1285, 0.5887, 0.2677], ["O", "6g", 0.2206, 0.46, 0.7148]], "relaxed_in": "r²SCAN", "starting_structure": "a calculated one from the Materials Project"}, "values": {"net_doping_per_cm3": [1e+18, 1e+19, 1e+20, 1e+21], "seebeck_coefficient_microvolt_per_K": {"300 K": [-312, -135, -35, null], "600 K": [-402, -212, -70, null], "900 K": [-456, -262, -101, null]}, "seebeck_coefficient_with_scattering_by_density_of_states_microvolt_per_K": {"300 K": [-264, -98, -18, null], "600 K": [-352, -166, -39, null], "900 K": [-404, -212, -61, null]}, "seebeck_coefficient_by_axis_microvolt_per_K": {"a": {"300 K": [-312, -135, -35, null], "600 K": [-402, -212, -70, null], "900 K": [-456, -262, -101, null]}, "c": {"300 K": [-312, -134, -36, null], "600 K": [-402, -212, -70, null], "900 K": [-456, -262, -100, null]}}, "conductivity_over_relaxation_time_1e18_per_ohm_m_s": {"300 K": [0.11, 1.1, 9.8, null], "600 K": [0.11, 1.1, 9.7, null], "900 K": [0.11, 1.0, 9.5, null]}, "conductivity_over_relaxation_time_by_axis_1e18_per_ohm_m_s": {"a": {"300 K": [0.12, 1.1, 10, null], "600 K": [0.11, 1.1, 10, null], "900 K": [0.11, 1.1, 9.8, null]}, "c": {"300 K": [0.11, 1.0, 9.2, null], "600 K": [0.1, 1.0, 9.1, null], "900 K": [0.099, 0.97, 8.9, null]}}, "fermi_level_above_the_conduction_band_bottom_eV": {"300 K": [-0.03, 0.06, 0.3, null], "600 K": [-0.11, 0.03, 0.29, null], "900 K": [-0.22, -0.02, 0.28, null]}, "conductivity_mass_in_electron_masses": {"300 K": [0.25, 0.25, 0.29, null], "600 K": [0.26, 0.26, 0.29, null], "900 K": [0.27, 0.27, 0.3, null]}, "seebeck_mass_in_electron_masses": {"300 K": [0.24, 0.24, 0.26, null], "600 K": [0.25, 0.25, 0.26, null], "900 K": [0.25, 0.25, 0.26, null]}, "highest_power_factor_over_relaxation_time_1e10_W_per_m_K2_s": {"300 K": 2.0, "600 K": 5.6, "900 K": 10}, "doping_at_that_power_factor_per_cm3": {"300 K": 1e+19, "600 K": 3e+19, "900 K": 6e+19}, "seebeck_coefficient_at_that_power_factor_microvolt_per_K": {"300 K": -132, "600 K": -132, "900 K": -134}, "gap_of_these_bands_eV": 2.05}, "ground_state": {"method": "r²SCAN", "program": "dft", "energy_above_hull_meV_per_atom": 0, "magnetic_order": "none"}, "notes_on_the_results": {"notes": ["The bands have a gap of 2.05 eV, against a gap of 2.05 eV without spin–orbit coupling.", "Within 0.3 eV of their bottom, the conduction bands have minima at Γ (one valley).", "A null Seebeck coefficient at one doping is where the Fermi level would lie over 0.5 eV beyond the gap, which wasn't calculated.", "The remaining notes are on the crystal's structure and ground state.", "An estimate puts this formula's other structure higher. It rests on a stored DFT result in the DFT code's r²SCAN+rVV10, shifted by a fit to the scale of the DFT code's r²SCAN. Only the shift depends on a structure that a learned potential relaxed."]}, "run_times": {"this_property": ["r²SCAN+SOC single point with band energies, 3 runs (27 atoms, 36 k-points): from 28 s (bands at 12 k-points) to 53 s (bands at 48 k-points) on 16 vCPUs (AMD EPYC), summing to 1.9 min.", "BoltzTraP2, band interpolation and Boltzmann transport (27 atoms, 40 bands, 52 irreducible k-points): 7 s on 4 vCPUs (AMD EPYC).", "BoltzTraP2, band interpolation and search for valleys (27 atoms, 40 bands, 52 irreducible k-points): 3 s on 4 vCPUs (AMD EPYC).", "Together these used 32 vCPU-minutes."]}}